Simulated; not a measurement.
{"step": "AlH(CH3)2Br* → Al(CH3)2Br* + H*", "face": "Al₃Sc(111)", "about": "Part of a network of reactions for the thermal atomic layer deposition of Al3Sc on itself. The slab was cut from the crystal at rev-vdW-DF2's lattice (a = 4.094 Å), and is 7.3 Å thick, with its lowest 50% of atoms held and Al and Sc outermost. In rev-vdW-DF2 it had the lowest surface energy of 9 endings of 5 low-index faces that aren't polar, each in its smallest cell, at chemical potentials midway between those of the film's equilibria with its two neighbouring solids. In rev-vdW-DF2's tests of this slab with Cl, CO and an adatom, a finer k-mesh than the energies' moved an energy of adsorption by up to 0.03 eV (2.3%), a wider cell (where the site was the same) by 0.04 eV (2.8%), and more held layers by 0.11 eV (7.6%), where the percentages are of those energies' mean size.", "method": "Plane-wave PAW DFT in our DFT code. rev-vdW-DF2 made the structures and vibrations, from starts that learned potentials proposed, and r²SCAN+rVV10, optB88-vdW and RPBE are single points on those structures. optB88-vdW is close kin to rev-vdW-DF2, so their agreement shows little, and RPBE has no dispersion, so it binds large fragments too weakly. A star marks what is adsorbed. Each fragment is alone in its cell on a clean face, where a film that grows is crowded and rough. Energies are electronic, with no zero-point energy unless they say so. The slab is Al48Sc16, with its lowest 32 atoms held, in a cell of 1.16 nm² by 25 Å, with a dipole correction. Its k-mesh is 2×2 shifted for structures and 3×3 shifted for energies, which are extrapolated from a Gaussian smearing of 0.2 eV. Each energy had a search for lower electronic states. rev-vdW-DF2's also tested for a magnet, and the other methods have spin only where it found one. Wavenumbers are with the slab held still, so by the reduced mass the stretch of a bond to one of its atoms is too low, by up to about half where that atom is much the lighter. Reactants and products are each at their lowest found, and apart, from runs that aren't among those timed here. Atoms count as bonded within 1.22 times the sum of their covalent radii plus 0.1 Å, and hollows of different stacking aren't told apart.", "search": "The learned potential PET-MAD began 18 scans and 40 guesses with the bonds half made, and refined the lowest, which it also tried at 24 other places. Another learned potential climbed from 32 copies of the lowest tops. DFT tried 4 of the lowest paths, and a lower one may exist. Moves between sites and conformers are taken to be faster than the step. One calculator jumped between all these structures, which is the likely cause of any warning on its trajectory's energy.", "known_errors": ["Against 15 barriers of small molecules on Ru, Rh, Ir and NiAl, derived from measurements (three are those of functionals that match molecular beams, one of them RPBE), the mean absolute error was 0.41 eV (46% of the mean size) in rev-vdW-DF2, 0.50 (55%) in r²SCAN+rVV10, 0.35 (39%) in optB88-vdW and 0.16 (18%) in RPBE. On average rev-vdW-DF2 put the 7 from the gas 0.56 eV (77%) too low, the 5 splittings on the surface 0.29 eV (31%) too low and the 3 recombinations 0.28 eV (22%) too high. In rev-vdW-DF2, 29 differences between them of over 0.2 eV (0.87 on average) were 58% off, and 86% had the right sign. So rev-vdW-DF2 missed our pass mark (0.2 eV and 25%, with differences under 50% off and 85% right in sign). RPBE met it. Trends between faces are barely tested. No measured case had a halogen, a precursor or a large ligand, or was on Mo or a silicide.", "In all 26 whole reactions that were checked against tabulated enthalpies (of metal halides, carbonyls and RuO₄), all four methods put the way from the gaseous precursor to the film too far uphill, by a mean 1.6 to 1.9 eV a molecule (47% to 57% of the mean size). Their spread doesn't show this error, and how it's shared among the steps is unknown.", "A random 162 steps were searched again on PET-MAD alone, about three times as hard and from another seed. In rev-vdW-DF2 its top was over 0.1 eV lower (about 14% of a typical barrier) in 24, and that much higher in 11. Only 10 of the lower ones were converged saddles that lead to the products, and those were at most 0.5 eV lower.", "As a test of the program alone, VASP made r²SCAN+rVV10 single points on the same structures for 1099 steps of smaller fragments without spin. Its barriers differed from our DFT code's by a mean 0.004 eV (0.6% of their mean size), and by at most 0.03."], "outcome": "On the lowest proposed path DFT couldn't converge this step's saddle, so the barrier is only an estimate, which may be too high or too low. The top is no stationary point: DFT relaxed it with its reacting coordinates held where PET-MAD's path was highest, and with springs on any other bond within the adsorbate that was about to part. ", "reaction_energy_eV": {"rev-vdW-DF2": -0.24, "r²SCAN+rVV10": -0.28, "optB88-vdW": -0.21, "RPBE": -0.25, "range": "0.07 eV, 29% of their mean size (0.07 eV without RPBE)", "signs": "agree"}, "in_rev-vdW-DF2": {"apart": {"AlH(CH3)2Br*": "Al to 1 Sc; Br to 1 Sc; H to 1 Al and 1 Sc", "Al(CH3)2Br*": "Al to 2 Al and 1 Sc; Br to 1 Sc", "H*": "H to 2 Al and 1 Sc"}, "at_the_top": {"bonds_to_the_slab_Å": {"Al1–Al(s)": [2.69, 2.94], "Al1–Sc(s)": [2.88], "Br2–Sc(s)": [2.77], "Br2–Al(s)": [2.98], "H11–Al(s)": [1.84], "H11–Sc(s)": [2.05]}, "own_bonds_Å": {"Al1–Br2": 2.89, "Al1–C3": 2.0, "Al1–C7": 1.96}, "bader_charge_e": -1.19, "bader_charges_e": {"Al1": 1.84, "Br2": -0.72, "C3": -0.74, "C7": -0.71}, "work_function_eV": {"clean": 4.43, "with_it": 4.35}, "d_band_centre_of_the_bonded_atoms_when_clean_eV": 1.95, "largest_move_of_a_slab_atom_Å": 0.23, "wavenumbers_cm-1": "12i 54 66 82 95 112 126 139 154 163 197 232 378 539 586 600 645 661 701 1005 1067 1172 1213 1349 1391 1395 1398 2817 2923 2939 2994 2997 3016", "structure_Å": "Al1 0.00 0.00 2.15; Br2 0.05 -2.89 2.24; C3 -1.74 0.76 2.77; H4 -1.48 1.50 3.54; H5 -2.50 1.26 2.13; H6 -2.30 -0.06 3.25; C7 1.50 0.11 3.41; H8 2.37 -0.49 3.10; H9 1.18 -0.23 4.40; H10 1.83 1.16 3.50; H11 0.18 1.77 1.04; Sc(s) -1.48 1.19 -0.01; Al(s) 1.47 1.17 -0.12; Al(s) -0.07 -1.25 -0.24; Sc(s) 1.33 -3.78 -0.04"}}, "notes": ["In rev-vdW-DF2, r²SCAN+rVV10 the top lies below the reactants or the products, so the barrier is only the rise to the higher of those."], "run_times": ["a search for a fragment's poses with the learned potential PET-MAD (75 atoms): 687 s on 16 vCPUs (AMD EPYC).", "a search for a step's saddles with the learned potential PET-MAD (75 atoms): 559 s on 16 vCPUs (AMD EPYC).", "rev-vdW-DF2 search for a saddle and its ends in our DFT code, with the learned potential PET-MAD choosing the steps, 2 runs (75 atoms): 136 to 1,166 s each on 16 vCPUs (AMD EPYC).", "rev-vdW-DF2 relaxation of a slab in our DFT code (64 atoms): 17 s on 16 vCPUs (AMD EPYC).", "rev-vdW-DF2 single point on a slab in our DFT code, with a search for lower electronic states, 3 runs (64 to 75 atoms): 14 to 124 s each on 16 vCPUs (AMD EPYC).", "r²SCAN+rVV10 single point on a slab in our DFT code, with a search for lower electronic states, 2 runs (64 to 75 atoms): 59 to 80 s each on 16 vCPUs (AMD EPYC).", "optB88-vdW single point on a slab in our DFT code, with a search for lower electronic states, 2 runs (64 to 75 atoms): 23 to 24 s each on 16 vCPUs (AMD EPYC).", "RPBE single point on a slab in our DFT code, with a search for lower electronic states, 2 runs (64 to 75 atoms): 12 to 19 s each on 16 vCPUs (AMD EPYC).", "searches for saddles and their ends with a learned potential, and not DFT (75 atoms): 20 s on one shared H100.", "rev-vdW-DF2 force constants of an adsorbate by finite differences in our DFT code, 2 runs (75 atoms): 320 to 497 s each on 16 vCPUs (AMD EPYC)."]}